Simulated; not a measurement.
{"formula": "Tl6SeI4", "space_group": "P4/mnc", "property": "relaxed structure and ground state", "method": {"name": "r²SCANh", "program": "dft", "in_general": "The crystal is relaxed with density functional theory in a plane-wave PAW code, using r²SCANh, a hybrid of r²SCAN with a tenth of exact exchange, with spin. DFT starts from a learned potential's guess (PET-MAD or PET-OMat) where that lies near the starting structure, and from the starting structure too where the guess goes far. A few collinear magnetic orders are tried wherever a moment survives, and the relaxation keeps the starting symmetry unless such an order lowers it. All this is at 0 K, for perfectly ordered crystals, without zero-point energy, spin–orbit coupling, a Hubbard U or long-range dispersion forces. Here r²SCAN relaxes each crystal first and searches its magnetic orders. r²SCANh then relaxes it again on a coarser k-mesh, and its energy is corrected to the usual mesh by the change that r²SCAN shows between the two. That leaves an error of about 2 meV per atom in an insulator, and up to 20 in a metal. Where both functionals give a crystal no moments and a gap of over 0.15 eV, and r²SCAN shows that the coarser mesh displaces its structure, that is corrected in the same way.", "caveats": ["Spin–orbit coupling, which is left out, may narrow this gap. In our tests on 202 insulators with thallium, pooled over methods from PBE and r²SCAN to hybrids and G₀W₀, it took 0.15 eV off the gap in the median, and up to 1.0."]}, "structure": {"cell": {"a": 9.326, "c": 9.928}, "sites": [["Tl", "4e", 0, 0, 0.3003], ["Tl", "8h", 0.1029, 0.3126, 0], ["Se", "2a", 0, 0, 0], ["I", "8g", 0.1671, 0.6671, 0.25]], "relaxed_in": "r²SCANh", "starting_structure": "a measured one from the Crystallography Open Database", "before_relaxation": {"space_group": "P4/mnc", "cell": {"a": 9.178, "c": 9.675}, "sites": [["Tl", "4e", 0, 0, 0.3054], ["Tl", "8h", 0.1095, 0.317, 0], ["Se", "2a", 0, 0, 0], ["I", "8g", 0.163, 0.663, 0.25]]}}, "values": {"volume_Å3_per_atom": 39.25, "density_g_per_cm3": 6.97, "formation_energy_eV_per_atom": -0.715, "band_gap_eV": 2.34, "least_direct_gap_eV": 2.34, "magnetic_order": "none"}, "measured": ["Measured at an unlisted temperature: a = 9.178 Å and c = 9.675 Å (Johnsen et al., Journal of the American Chemical Society, 2011; COD 4106340). The relaxed volume is 6.0% larger. In the measured cell, the relaxed fractional coordinates put every atom within 0.08 Å of its measured place."], "notes_on_the_results": {"notes": ["Relaxed Tl₆SeI₄: space group P4/mnc, 22 atoms in the primitive cell, 39.25 Å³ per atom, 6.97 g/cm³", "Neighbours: Tl1 has 1 Se at 2.98 Å and 4 I at 3.51 Å. Tl2 has 1 Se at 3.07 Å, 6 I (2 at 3.54, 2 at 3.55 and 2 at 4.18 Å) and 1 Tl at 3.99 Å. Se has 6 Tl (2 at 2.98 and 4 at 3.07 Å). I has 8 Tl (6 at 3.51 to 3.55 and 2 at 4.18 Å). The shortest Tl–Tl distance is 3.96 Å.", "Formation energy: −0.715 eV per atom, from hcp Tl (space group P6_3/mmc), trigonal Se (space group P3_121) and solid I₂ (space group Cmce).", "Magnetism: no moments.", "r²SCAN had relaxed the crystal to 39.05 Å³ per atom.", "Band gap (r²SCANh): 2.34 eV, direct, at Γ. Spin–orbit coupling, which is left out, may narrow this gap. In our tests on 202 insulators with thallium, pooled over methods from PBE and r²SCAN to hybrids and G₀W₀, it took 0.15 eV off the gap in the median, and up to 1.0. On this structure r²SCAN's gap is 1.92 eV, and direct."]}, "run_times": {"this_calculation": ["r²SCAN single point, 3 runs (22 atoms): from 11 s (8 k-points) to 53 s (3×3×3 k-mesh, spin-polarised) on 4 vCPUs (AMD EPYC), summing to 88 s.", "r²SCAN relaxation, 2 runs (22 atoms): 10 s (54 k-points, 2 steps) and 13 s (3×3×3 k-mesh, 5 steps) on 16 vCPUs (AMD EPYC).", "r²SCANh relaxation (22 atoms, 8 k-points, 4 steps): 44 s on 32 vCPUs (AMD EPYC).", "r²SCAN single point with band energies (22 atoms, 3×3×3 k-mesh, bands at 52 k-points): 16 s on 16 vCPUs (AMD EPYC).", "r²SCAN single point with band energies (22 atoms, 3×3×3 k-mesh, bands at 5 k-points): 22 s on 4 vCPUs (AMD EPYC).", "r²SCANh single point (22 atoms, 3×3×3 k-mesh): 38 s on 32 vCPUs (AMD EPYC).", "Together these used 61 vCPU-minutes."]}}